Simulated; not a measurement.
{"formula": "BaHgS2", "space_group": "Pmc2_1", "property": "relaxed structure and ground state", "method": {"name": "rVV10", "program": "VASP 6.6.1", "in_general": "The crystal is relaxed with density functional theory in VASP, a plane-wave PAW code, using rVV10, a nonlocal van der Waals functional, with spin. DFT starts from a learned potential's guess (PET-MAD or PET-OMat) where that lies near the starting structure, and from the starting structure too where the guess goes far. A few collinear magnetic orders are tried wherever a moment survives, and the relaxation keeps the starting symmetry unless such an order lowers it. All this is at 0 K, for perfectly ordered crystals, without zero-point energy, spin–orbit coupling or a Hubbard U. VASP gives the energies, forces and stresses, and our own optimiser moves the atoms and the cell, with the stress corrected for the finite cutoff."}, "structure": {"cell": {"a": 4.257, "b": 14.534, "c": 7.403}, "sites": [["Ba", "2a", 0, 0.1022, 0], ["Ba", "2a", 0, 0.3913, 0.3245], ["Hg", "2b", 0.5, 0.1436, 0.5016], ["Hg", "2b", 0.5, 0.3525, 0.8418], ["S", "2a", 0, 0.2266, 0.6212], ["S", "2b", 0.5, 0.0154, 0.2739], ["S", "2b", 0.5, 0.2614, 0.1122], ["S", "2b", 0.5, 0.4703, 0.6145]], "relaxed_in": "rVV10", "starting_structure": "a measured one from the Crystallography Open Database", "before_relaxation": {"space_group": "Pmc2_1", "cell": {"a": 4.217, "b": 14.409, "c": 7.335}, "sites": [["Ba", "2a", 0, 0.102, 0], ["Ba", "2a", 0, 0.391, 0.3233], ["Hg", "2b", 0.5, 0.1409, 0.5019], ["Hg", "2b", 0.5, 0.351, 0.8359], ["S", "2a", 0, 0.222, 0.6129], ["S", "2b", 0.5, 0.0164, 0.2757], ["S", "2b", 0.5, 0.2628, 0.1047], ["S", "2b", 0.5, 0.4682, 0.6138]]}}, "values": {"volume_Å3_per_atom": 28.63, "density_g_per_cm3": 5.83, "formation_energy_eV_per_atom": -1.245, "band_gap_eV": 1.06, "least_direct_gap_eV": 1.11, "magnetic_order": "none"}, "measured": ["Measured at an unlisted temperature: a = 4.217 Å, b = 14.409 Å and c = 7.335 Å (Wu et al., Inorganic Chemistry, 2015; COD 4342638). The relaxed volume is 2.8% larger. In the measured cell, the relaxed fractional coordinates put every atom within 0.08 Å of its measured place."], "notes_on_the_results": {"notes": ["Relaxed BaHgS₂: space group Pmc2_1, 16 atoms in the primitive cell, 28.63 Å³ per atom, 5.83 g/cm³", "Neighbours: Ba1 has 7 S (4 at 3.20, 2 at 3.25 and 1 at 3.34 Å). Ba2 has 7 S (2 at 3.23, 3 at 3.25 and 2 at 3.32 Å). Hg1 has 4 S (1 at 2.51, 2 at 2.60 and 1 at 3.07 Å) [HgS₄, with angles of 83, 97, 110 and 125°; 1 more S at 3.35 Å]. Hg2 has 5 S (2 at 2.40, 2 at 3.25 and 1 at 3.27 Å, the nearest two 168° apart). S1 has 4 Hg (2 at 2.60 and 2 at 3.25 Å, the nearest two 110° apart) and 2 Ba at 3.25 and 3.34 Å. S2 has 2 Hg at 2.51 and 3.07 Å and 4 Ba at 3.20 Å. S3 and S4 have 1 Hg at 2.40 Å and 4 Ba at 3.23 to 3.32 Å. The shortest Hg–Hg distance is 3.94 Å.", "Formation energy: −1.245 eV per atom, from bcc Ba (space group Im-3m), bcc Hg (space group Im-3m; rVV10 puts this form 18 meV per atom lower than α-Hg) and orthorhombic S₈ (space group Fddd).", "Magnetism: no moments survive from a start with parallel spins.", "Band gap (rVV10): 1.06 eV, indirect, from a point near k = (0.05, 0, 0) to the zone-boundary point k = (0, 0.5, 0). At their nearest, the two edges' k-points lie 0.23 Å⁻¹ apart. The least direct gap is 1.11 eV, at the zone-boundary point k = (0, 0.5, 0). Here k is in the reciprocal axes of the conventional cell."]}, "run_times": {"this_calculation": ["VASP, rVV10 single point, 2 runs (16 atoms): 89 s (12 k-points, spin-polarised, light settings) and 1.9 min (40 k-points) on 32 vCPUs (Intel Xeon).", "The learned potential PET-OMat, finite-difference Hessian to precondition DFT's relaxation (16 atoms): 8 s on 4 vCPUs (AMD EPYC).", "VASP, rVV10 relaxation (16 atoms, 12 k-points, 4 steps): 3.0 min on 32 vCPUs (AMD EPYC).", "VASP, rVV10 single point with band energies (16 atoms, 24 k-points, bands at 59 k-points): 3.4 min on 32 vCPUs (AMD EPYC).", "Together these used 5.3 vCPU-hours."]}}